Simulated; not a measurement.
{"formula": "La2YScO6", "space_group": "P2_1/c", "property": "Seebeck coefficient against doping and temperature", "of": {"carriers": "holes"}, "method": {"name": "Boltzmann equation at a constant relaxation time, on HSE06's bands with spin–orbit coupling, as our own script fitted them to its levels and r²SCAN's", "program": "The DFT code and BoltzTraP2 26.3.1", "known_error": "In our only tests with gaps over 1 eV in r²SCAN, on three oxides and TiCoSb, whose gaps reach 2.2 eV, it fell short of all 14 measured coefficients, typically by a third."}, "notes": ["BoltzTraP2 interpolated the bands from 142 k-points that symmetry leaves distinct, and misses further points near the edges by about 3 meV.", "Each mass is that of one parabolic band with as many holes and the same conductivity or Seebeck coefficient.", "The values without an axis are for grains of all orientations side by side. In so low a symmetry the axes are the conductivity's principal ones, which are found anew at each doping and temperature.", "While one sign of carrier conducts, the coefficient depends on how the relaxation time changes with energy, and not on its length. The second set of values has scattering in proportion to the density of states, which in doped crystals missed measurements by more, nearly always falling short, and sometimes had the wrong sign.", "Doping only moves the Fermi level in the static crystal's bands, which is crude at 10²¹ per cm³. Phonon drag and polarons are left out, and whether the crystal can be so doped or so heated isn't calculated.", "The remaining notes are on the crystal's structure and ground state.", "The gap in r²SCAN is typically 20 to 30% too narrow, by our tests."], "caution": "Some of these results are doubtful; see the notes after them.", "values": {"net_doping_per_cm3": [1e+18, 1e+19, 1e+20, 1e+21], "seebeck_coefficient_microvolt_per_K": {"300 K": [720, 522, 326, 151], "600 K": [807, 609, 411, 217], "900 K": [850, 651, 453, 256]}, "seebeck_coefficient_with_scattering_by_density_of_states_microvolt_per_K": {"300 K": [634, 436, 242, 77], "600 K": [744, 546, 348, 160], "900 K": [802, 603, 406, 212]}, "seebeck_coefficient_by_axis_microvolt_per_K": {"best conducting": {"300 K": [717, 519, 325, 156], "600 K": [815, 617, 419, 226], "900 K": [855, 657, 458, 261]}, "second": {"300 K": [710, 512, 316, 143], "600 K": [800, 602, 404, 210], "900 K": [846, 647, 449, 253]}, "third": {"300 K": [737, 539, 342, 151], "600 K": [806, 607, 409, 213], "900 K": [846, 648, 449, 252]}}, "conductivity_over_relaxation_time_1e18_per_ohm_m_s": {"300 K": [0.0089, 0.089, 0.87, 7.1], "600 K": [0.0052, 0.052, 0.52, 4.7], "900 K": [0.0037, 0.037, 0.37, 3.5]}, "conductivity_over_relaxation_time_by_axis_1e18_per_ohm_m_s": {"best conducting": {"300 K": [0.01, 0.1, 0.98, 7.8], "600 K": [0.0061, 0.061, 0.61, 5.6], "900 K": [0.0045, 0.045, 0.45, 4.2]}, "second": {"300 K": [0.0094, 0.094, 0.91, 7.2], "600 K": [0.0052, 0.052, 0.51, 4.6], "900 K": [0.0035, 0.035, 0.35, 3.3]}, "third": {"300 K": [0.0072, 0.072, 0.71, 6.2], "600 K": [0.0045, 0.044, 0.44, 4.0], "900 K": [0.0031, 0.031, 0.31, 2.9]}}, "fermi_level_below_the_valence_band_top_eV": {"300 K": [-0.16, -0.1, -0.03, 0.04], "600 K": [-0.38, -0.26, -0.14, -0.02], "900 K": [-0.63, -0.45, -0.27, -0.08]}, "conductivity_mass_in_electron_masses": {"300 K": [3.2, 3.2, 3.3, 4.0], "600 K": [5.4, 5.4, 5.4, 6.0], "900 K": [7.6, 7.6, 7.7, 8.1]}, "seebeck_mass_in_electron_masses": {"300 K": [5.8, 5.8, 5.8, 6.1], "600 K": [5.7, 5.7, 5.7, 5.6], "900 K": [5.2, 5.3, 5.2, 5.1]}, "highest_power_factor_over_relaxation_time_1e10_W_per_m_K2_s": {"300 K": 16, "600 K": 22, "900 K": 23}, "doping_at_that_power_factor_per_cm3": {"300 K": 8e+20, "600 K": 1e+21, "900 K": 1e+21}, "seebeck_coefficient_at_that_power_factor_microvolt_per_K": {"300 K": 166, "600 K": 217, "900 K": 256}, "gap_of_these_bands_eV": 6.09}, "structure": {"cell": {"a": 5.776, "b": 5.957, "c": 10.094, "beta": 124.6}, "sites": [["La", "4e", 0.264, 0.0488, 0.7496], ["Y", "2a", 0, 0, 0], ["Sc", "2d", 0.5, 0, 0.5], ["O", "4e", 0.1428, 0.0466, 0.2583], ["O", "4e", 0.266, 0.6915, 0.06], ["O", "4e", 0.374, 0.2056, 0.0631]], "relaxed_in": "r²SCAN", "starting_structure": "a calculated one from the Alexandria database"}, "ground_state": {"method": "r²SCAN", "program": "dft", "energy_above_hull_meV_per_atom": 21, "magnetic_order": "none"}, "notes_on_the_results": {"notes": ["The bands are r²SCAN's, corrected by a fit to HSE06's own levels at 62 k-points. Near the edges the fit misses a point that is left out of it by about 20 meV, on average.", "The bands have a gap of 6.09 eV, against a gap of 4.72 eV in r²SCAN with spin–orbit coupling. HSE06 places f bands only roughly, so these results would be unreliable if the narrow f bands of La lay near a band edge, which this calculation doesn't tell.", "Within 0.3 eV of their top, the valence bands have maxima at a point near k = (0.29, 0.13, −0.29) (4 valleys), at Γ (one valley, 0.04 eV lower), at a point near k = (0.06, 0.38, −0.28) (4 valleys, 0.04 eV lower), at the zone-boundary point k = (0, 0.5, 0) (one valley, 0.07 eV lower) and further off at other points. Here k is in the reciprocal axes of the conventional cell. Near the conduction band's bottom the fit misses one of HSE06's own levels by 56 meV. Valleys with a barrier of under 15 meV between them count as one.", "The highest power factor is sought among the dopings of 10¹⁷ to 10²¹ per cm³ that give the coefficient the carriers' own sign, and leave the Fermi level within 0.5 eV of the gap. At 600 and 900 K it is still rising at one of those limits."]}, "run_times": {"this_property": ["r²SCAN+SOC single point with band energies, 5 runs (20 atoms, 36 k-points): from 9 s (bands at 8 k-points) to 62 s (bands at 52 k-points) on 16 vCPUs, summing to 2.6 min.", "Gaussian-process model of a hybrid's correction to the bands, 5 runs: 1 to 3 s each on 4 vCPUs (AMD EPYC), summing to 12 s.", "HSE06+SOC single point with band energies, 5 runs (20 atoms, 18 k-points, light settings): from 57 s (bands at 9 k-points) to 4.9 min (bands at 12 k-points) on 32 vCPUs, summing to 13 min.", "BoltzTraP2, band interpolation and Boltzmann transport (20 atoms, 27 bands, 142 irreducible k-points): 6 s on 4 vCPUs (AMD EPYC).", "BoltzTraP2, band interpolation and search for valleys (20 atoms, 27 bands, 142 irreducible k-points): 2 s on 4 vCPUs (AMD EPYC).", "Together these used 7.7 vCPU-hours."]}}